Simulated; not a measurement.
{"formula": "C30H26F8N4O2", "space_group": "P-1", "property": "electric field gradients and quadrupole couplings", "method": {"name": "r²SCAN+rVV10", "program": "dft", "known_error": "In our tests on 74 crystals, 83 quadrupole couplings of various elements lay typically 10% from the measured ones, and within 25% four times in five, though small ones can be far off."}, "notes": ["The gradients are for atoms at rest. Vzz is the tensor's principal value of largest size. A coupling is the size of eQVzz/h, for the isotope's tabulated quadrupole moment Q (Stone, IAEA, INDC(NDS)-0833, 2021). A site's number counts its element's sites in the structure's order.", "Our tests had no ²H, and no ¹⁴N in a molecule. Where water or a CH₃, NH₃ or NH₄ group turns, a measured coupling is an average, and can be far smaller.", "The remaining notes are on the crystal's structure and ground state.", "In a crystal of molecules, the gap in r²SCAN+rVV10 was typically 35 to 45% narrower than by G₀W₀ in our tests."], "caution": "Some of these results are doubtful; see the notes after them.", "values": {"sites": {"C1": {"Vzz_1e21_V_per_m2": 2.39, "asymmetry": 0.32}, "C2": {"Vzz_1e21_V_per_m2": -1.8, "asymmetry": 0.58}, "C3": {"Vzz_1e21_V_per_m2": 4.11, "asymmetry": 0.66}, "C4": {"Vzz_1e21_V_per_m2": 0.79, "asymmetry": 0.8}, "C5": {"Vzz_1e21_V_per_m2": 2.46, "asymmetry": 0.25}, "C6": {"Vzz_1e21_V_per_m2": 1.29, "asymmetry": 0.05}, "C7": {"Vzz_1e21_V_per_m2": 4.52, "asymmetry": 0.44}, "C8": {"Vzz_1e21_V_per_m2": 0.86, "asymmetry": 0.26}, "C9": {"Vzz_1e21_V_per_m2": 4.19, "asymmetry": 0.63}, "C10": {"Vzz_1e21_V_per_m2": 1.36, "asymmetry": 0.18}, "C11": {"Vzz_1e21_V_per_m2": 4.36, "asymmetry": 0.46}, "C12": {"Vzz_1e21_V_per_m2": -2.03, "asymmetry": 0.3}, "C13": {"Vzz_1e21_V_per_m2": -0.77, "asymmetry": 0.61}, "C14": {"Vzz_1e21_V_per_m2": 3.89, "asymmetry": 0.05}, "C15": {"Vzz_1e21_V_per_m2": -1.72, "asymmetry": 0.97}, "H1": {"Vzz_1e21_V_per_m2": 2.8, "asymmetry": 0.03, "isotope": "2H", "quadrupole_coupling_size_MHz": 0.193, "highest_NQR_line_MHz": 0.147}, "H2": {"Vzz_1e21_V_per_m2": 2.85, "asymmetry": 0.03, "isotope": "2H", "quadrupole_coupling_size_MHz": 0.197, "highest_NQR_line_MHz": 0.149}, "H3": {"Vzz_1e21_V_per_m2": 2.77, "asymmetry": 0.03, "isotope": "2H", "quadrupole_coupling_size_MHz": 0.192, "highest_NQR_line_MHz": 0.145}, "H4": {"Vzz_1e21_V_per_m2": 2.71, "asymmetry": 0.02, "isotope": "2H", "quadrupole_coupling_size_MHz": 0.187, "highest_NQR_line_MHz": 0.141}, "H5": {"Vzz_1e21_V_per_m2": 2.98, "asymmetry": 0.08, "isotope": "2H", "quadrupole_coupling_size_MHz": 0.206, "highest_NQR_line_MHz": 0.158}, "H6": {"Vzz_1e21_V_per_m2": 2.86, "asymmetry": 0.04, "isotope": "2H", "quadrupole_coupling_size_MHz": 0.197, "highest_NQR_line_MHz": 0.15}, "H7": {"Vzz_1e21_V_per_m2": 2.66, "asymmetry": 0.09, "isotope": "2H", "quadrupole_coupling_size_MHz": 0.184, "highest_NQR_line_MHz": 0.142}, "H8": {"Vzz_1e21_V_per_m2": 2.73, "asymmetry": 0.09, "isotope": "2H", "quadrupole_coupling_size_MHz": 0.189, "highest_NQR_line_MHz": 0.145}, "H9": {"Vzz_1e21_V_per_m2": 2.74, "asymmetry": 0.04, "isotope": "2H", "quadrupole_coupling_size_MHz": 0.189, "highest_NQR_line_MHz": 0.144}, "H10": {"Vzz_1e21_V_per_m2": 2.79, "asymmetry": 0.09, "isotope": "2H", "quadrupole_coupling_size_MHz": 0.193, "highest_NQR_line_MHz": 0.149}, "H11": {"Vzz_1e21_V_per_m2": 2.3, "asymmetry": 0.19, "isotope": "2H", "quadrupole_coupling_size_MHz": 0.159, "highest_NQR_line_MHz": 0.126}, "H12": {"Vzz_1e21_V_per_m2": 2.98, "asymmetry": 0.07, "isotope": "2H", "quadrupole_coupling_size_MHz": 0.206, "highest_NQR_line_MHz": 0.158}, "H13": {"Vzz_1e21_V_per_m2": 2.74, "asymmetry": 0.16, "isotope": "2H", "quadrupole_coupling_size_MHz": 0.189, "highest_NQR_line_MHz": 0.149}, "O": {"Vzz_1e21_V_per_m2": -15.5, "asymmetry": 1.0, "isotope": "17O", "quadrupole_coupling_size_MHz": 9.62, "highest_NQR_line_MHz": 2.55}, "N1": {"Vzz_1e21_V_per_m2": 5.51, "asymmetry": 0.65, "Vzz_axis": "at 77° to the line to its nearest atom, an H", "isotope": "14N", "quadrupole_coupling_size_MHz": 2.72, "highest_NQR_line_MHz": 2.49}, "N2": {"Vzz_1e21_V_per_m2": -7.83, "asymmetry": 0.89, "Vzz_axis": "at 36° to its shortest bond (to C)", "isotope": "14N", "quadrupole_coupling_size_MHz": 3.87, "highest_NQR_line_MHz": 3.76}, "F1": {"Vzz_1e21_V_per_m2": 28.4, "asymmetry": 0.16}, "F2": {"Vzz_1e21_V_per_m2": 28.2, "asymmetry": 0.14}, "F3": {"Vzz_1e21_V_per_m2": 28.4, "asymmetry": 0.16}, "F4": {"Vzz_1e21_V_per_m2": 28.3, "asymmetry": 0.15}}}, "structure": {"cell": {"a": 8.279, "b": 9.028, "c": 9.034, "alpha": 93.61, "beta": 99.04, "gamma": 106.62}, "sites": [["C", "2i", 0.0385, 0.032, 0.3566], ["C", "2i", 0.0595, 0.1169, 0.6206], ["C", "2i", 0.0694, 0.3755, 0.7479], ["C", "2i", 0.0816, 0.0683, 0.205], ["C", "2i", 0.0984, 0.1502, 0.4782], ["C", "2i", 0.1219, 0.2422, 0.7487], ["C", "2i", 0.1298, 0.4953, 0.8644], ["C", "2i", 0.2019, 0.3086, 0.451], ["C", "2i", 0.2373, 0.2372, 0.8767], ["C", "2i", 0.247, 0.492, 0.9926], ["C", "2i", 0.2973, 0.3567, 0.9938], ["C", "2i", 0.2954, 0.7689, 0.115], ["C", "2i", 0.3113, 0.6188, 0.1141], ["C", "2i", 0.3395, 0.8006, 0.6741], ["C", "2i", 0.4064, 0.6202, 0.259], ["H", "2i", 0.0184, 0.1508, 0.1587], ["H", "2i", 0.0428, 0.9646, 0.1241], ["H", "2i", 0.1227, 0.3647, 0.3803], ["H", "2i", 0.2192, 0.1226, 0.214], ["H", "2i", 0.2362, 0.8249, 0.0299], ["H", "2i", 0.2596, 0.3851, 0.5555], ["H", "2i", 0.2559, 0.8655, 0.623], ["H", "2i", 0.2791, 0.6765, 0.6365], ["H", "2i", 0.3047, 0.2996, 0.3922], ["H", "2i", 0.3538, 0.8189, 0.7965], ["H", "2i", 0.4018, 0.9628, 0.2897], ["H", "2i", 0.4467, 0.5278, 0.3074], ["H", "2i", 0.4954, 0.8219, 0.5277], ["O", "2i", 0.5063, 0.852, 0.6376], ["N", "2i", 0.375, 0.8458, 0.2503], ["N", "2i", 0.4446, 0.7578, 0.3392], ["F", "2i", 0.0438, 0.61, 0.3692], ["F", "2i", 0.0698, 0.6184, 0.8519], ["F", "2i", 0.2954, 0.1134, 0.8885], ["F", "2i", 0.4105, 0.3403, 0.1106]], "relaxed_in": "r²SCAN+rVV10", "starting_structure": "a measured one from the Crystallography Open Database"}, "ground_state": {"method": "r²SCAN+rVV10", "program": "dft", "energy_above_hull_meV_per_atom": 325, "magnetic_order": "none"}, "notes_on_the_results": {"notes": ["By Löwdin's projections, N1's p orbital along the axis of Vzz holds 1.08 electrons, and the two across it 1.39 each on average; N2's p orbital along the axis of Vzz holds 1.50 electrons, and the two across it 1.14 each on average. These counts move charge from anions to cations, so they compare only between sites with like neighbours, and to about 0.03 electron. In our tests such counts followed large changes of a gradient, but not always those of about 10%.", "Where the asymmetry is near 1, Vzz's sign and axis say little.", "The remaining notes are on the crystal's structure and ground state.", "Its volume ends 6% smaller than in the measured structure from which it began. The calculation leaves out thermal and zero-point expansion."]}, "run_times": {"this_property": ["r²SCAN+rVV10 single point with electric field gradients (70 atoms, 72 k-points): 52 s on 16 vCPUs (Intel Xeon).", "r²SCAN+rVV10 single point (70 atoms, 72 k-points): 76 s on 16 vCPUs (Intel Xeon).", "Together these used 34 vCPU-minutes."]}}